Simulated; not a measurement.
{"series": "The resistivity of foreign atoms on the Al site 2b of Al3Nb", "what_changes": "the foreign element", "about": "These values are gathered from the members' own records, and the series may have further members that aren't given here. A pair of members is compared in the methods that have both. The methods disagree on it if two put it in opposite orders, each by more than any stated margin, and it's otherwise too close to tell if one is within that margin. Signs are counted likewise. A percentage is null where the mean size is within the margin. Agreement between methods doesn't show that they're right.", "quantities": [{"quantity": "the added resistivity in the dilute limit, in µΩ·cm per at.%, as a mean over directions", "methods_and_checks": ["The cold residual resistivity of a lone relaxed defect, by plane-wave PAW DFT, with no spin–orbit coupling. This method passed its lab check on elemental metals. The main method differed from the measured residual resistivities of 67 solutes and vacancies, in 12 elemental metals, by 30% on average, where our limit for passing is 35%. The 6 vacancies were off by a factor of 1.6 on average (5 too high), and the 12 solutes in cobalt by a factor of 1.6 on average (11 too low). The worst was a magnetic solute, too low by a factor of 4.9 in r²SCAN, but within a quarter in three other functionals. The main method differed from 6 less certain values, among them Ru's only two, by a factor of 2.3 on average. We found no measurement for Rh, Ir or a compound."], "members": [{"member": "H bound to a vacancy on the Al site 2b", "note": "Its final runs have a smearing of 0.03 eV, in place of our usual 0.1, unless this note says otherwise. Defects add very much in this crystal, as they do in semimetals. The value is only the slope at vanishing concentration, with the pure, cold crystal's Fermi level. A whole at.% would shift and blur the bands, and may add far less, as it may at room temperature. The small cell's value is 23% higher, so the large one's may not have converged.", "r²SCAN": 88.0, "PBEsol": 70.2, "RPBE": 74.0, "LAK": 105.0}, {"member": "N bound to a vacancy on the Al site 2b", "note": "Its final runs have a smearing of 0.03 eV, in place of our usual 0.1, unless this note says otherwise. Defects add very much in this crystal, as they do in semimetals. The value is only the slope at vanishing concentration, with the pure, cold crystal's Fermi level. A whole at.% would shift and blur the bands, and may add far less, as it may at room temperature. The small cell's value is 16% lower, so the large one's may not have converged.", "r²SCAN": 45.6, "PBEsol": 47.5, "RPBE": 48.5, "LAK": 46.4}, {"member": "O bound to a vacancy on the Al site 2b", "note": "Its final runs have a smearing of 0.03 eV, in place of our usual 0.1, unless this note says otherwise. Defects add very much in this crystal, as they do in semimetals. The value is only the slope at vanishing concentration, with the pure, cold crystal's Fermi level. A whole at.% would shift and blur the bands, and may add far less, as it may at room temperature.", "r²SCAN": 585.0, "PBEsol": 494.0, "RPBE": 479.0, "LAK": 593.0}, {"member": "F bound to a vacancy on the Al site 2b", "note": "Its final runs have a smearing of 0.03 eV, in place of our usual 0.1, unless this note says otherwise. Defects add very much in this crystal, as they do in semimetals. The value is only the slope at vanishing concentration, with the pure, cold crystal's Fermi level. A whole at.% would shift and blur the bands, and may add far less, as it may at room temperature.", "r²SCAN": 255.0, "PBEsol": 216.0, "RPBE": 205.0, "LAK": 271.0}, {"member": "Mg", "note": "Its final runs have a smearing of 0.03 eV, in place of our usual 0.1, unless this note says otherwise. Defects add very much in this crystal, as they do in semimetals. The value is only the slope at vanishing concentration, with the pure, cold crystal's Fermi level. A whole at.% would shift and blur the bands, and may add far less, as it may at room temperature. The small cell's value is 35% higher, so the large one's may not have converged.", "r²SCAN": 15.8, "PBEsol": 13.2, "RPBE": 13.9, "LAK": 18.8}, {"member": "Si", "note": "Its final runs have a smearing of 0.03 eV, in place of our usual 0.1, unless this note says otherwise. Defects add very much in this crystal, as they do in semimetals. The value is only the slope at vanishing concentration, with the pure, cold crystal's Fermi level. A whole at.% would shift and blur the bands, and may add far less, as it may at room temperature. The small cell's value is 54% higher, so the large one's may not have converged. In r²SCAN, PBEsol, RPBE and LAK the program warns that the defect's disturbance fills the supercell.", "r²SCAN": 14.4, "PBEsol": 12.9, "RPBE": 13.2, "LAK": 16.5}, {"member": "Cl", "note": "Its final runs have a smearing of 0.03 eV, in place of our usual 0.1, unless this note says otherwise. Defects add very much in this crystal, as they do in semimetals. The value is only the slope at vanishing concentration, with the pure, cold crystal's Fermi level. A whole at.% would shift and blur the bands, and may add far less, as it may at room temperature. The small cell's value is 68% higher, so the large one's may not have converged. In LAK the program warns that the defect's disturbance fills the supercell.", "r²SCAN": 133.0, "PBEsol": 130.0, "RPBE": 138.0, "LAK": 135.0}, {"member": "Ti", "note": "Its final runs have a smearing of 0.03 eV, in place of our usual 0.1, unless this note says otherwise. Defects add very much in this crystal, as they do in semimetals. The value is only the slope at vanishing concentration, with the pure, cold crystal's Fermi level. A whole at.% would shift and blur the bands, and may add far less, as it may at room temperature.", "r²SCAN": 66.2, "PBEsol": 71.4, "RPBE": 66.1, "LAK": 54.9}, {"member": "Co", "note": "Its final runs have a smearing of 0.03 eV, in place of our usual 0.1, unless this note says otherwise. Defects add very much in this crystal, as they do in semimetals. The value is only the slope at vanishing concentration, with the pure, cold crystal's Fermi level. A whole at.% would shift and blur the bands, and may add far less, as it may at room temperature. The small cell's value is 56% lower, so the large one's may not have converged.", "r²SCAN": 285.0, "PBEsol": 236.0, "RPBE": 218.0}, {"member": "Ni", "note": "Its final runs have a smearing of 0.03 eV, in place of our usual 0.1, unless this note says otherwise. Defects add very much in this crystal, as they do in semimetals. The value is only the slope at vanishing concentration, with the pure, cold crystal's Fermi level. A whole at.% would shift and blur the bands, and may add far less, as it may at room temperature. It has a moment only in r²SCAN, and r²SCAN tends to overstate metals' moments.", "r²SCAN": 124.0, "PBEsol": 192.0, "RPBE": 191.0}, {"member": "Cu", "note": "Its final runs have a smearing of 0.03 eV, in place of our usual 0.1, unless this note says otherwise. Defects add very much in this crystal, as they do in semimetals. The value is only the slope at vanishing concentration, with the pure, cold crystal's Fermi level. A whole at.% would shift and blur the bands, and may add far less, as it may at room temperature. The small cell's value is 24% higher, so the large one's may not have converged.", "r²SCAN": 91.8, "PBEsol": 74.2, "RPBE": 78.5, "LAK": 109.0}, {"member": "Ru", "note": "Its final runs have a smearing of 0.03 eV, in place of our usual 0.1, unless this note says otherwise. Defects add very much in this crystal, as they do in semimetals. The value is only the slope at vanishing concentration, with the pure, cold crystal's Fermi level. A whole at.% would shift and blur the bands, and may add far less, as it may at room temperature.", "r²SCAN": 220.0, "PBEsol": 216.0, "RPBE": 220.0, "LAK": 216.0}, {"member": "W", "note": "Its final runs have a smearing of 0.03 eV, in place of our usual 0.1, unless this note says otherwise. Defects add very much in this crystal, as they do in semimetals. The value is only the slope at vanishing concentration, with the pure, cold crystal's Fermi level. A whole at.% would shift and blur the bands, and may add far less, as it may at room temperature. The small cell's value is 15% higher, so the large one's may not have converged. Spin–orbit coupling, which these values lack, raises the small cell's by 30%. It has a moment only in r²SCAN, and r²SCAN tends to overstate metals' moments.", "r²SCAN": 235.0, "PBEsol": 416.0, "RPBE": 392.0}], "agreement": {"margin": 0.1, "PBEsol against r²SCAN": {"on_each_member's_sign": {"agree": 13, "disagree": 0}, "on_each_pair's_order": {"agree": 73, "disagree": 4, "too_close_to_tell": 1}, "mean_difference": 2.35, "mean_absolute_difference_as_percent_of_the_mean_size": 22.3, "mean_absolute_difference_in_changes_between_members_as_percent_of_their_mean_size": 38.7}, "RPBE against r²SCAN": {"on_each_member's_sign": {"agree": 13, "disagree": 0}, "on_each_pair's_order": {"agree": 73, "disagree": 5}, "mean_difference": -1.66, "mean_absolute_difference_as_percent_of_the_mean_size": 22.5, "mean_absolute_difference_in_changes_between_members_as_percent_of_their_mean_size": 39.7}, "LAK against r²SCAN": {"on_each_member's_sign": {"agree": 10, "disagree": 0}, "on_each_pair's_order": {"agree": 45, "disagree": 0}, "mean_difference": 5.08, "mean_absolute_difference_as_percent_of_the_mean_size": 5.4, "mean_absolute_difference_in_changes_between_members_as_percent_of_their_mean_size": 6.3}}}]}